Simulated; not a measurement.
{"material": "amorphous SiO₂/largely crystalline HfO₂ with an oxide layer of 75% Mo and 25% Pa", "family": "dipole layers between amorphous silica and largely crystalline hafnia", "design": {"dopant": "Pa", "codopant": "Mo", "share": 75}, "added_cations_1e14_per_cm2": {"Mo": 5.44, "Pa": 1.81}, "method": "Learned potentials made this structure. NEP89 quenched the two films, and PET-MAD relaxed them, and then, with every mass set to 25 u, melted the middle of the stack at 5000 K, held it at 3200 K for 4.5 ps, cooled it to 1400 K in 9 ps and then to 100 K, and relaxed it. r²SCAN at 500 eV (PAW, Γ point, dipole correction) then relaxed it for up to 12 steps, towards 0.12 eV/Å. Atoms tagged 0 stayed where the potentials put them, and those tagged 2 moved as one body. The undoped stacks' and crystalline oxides' values were calculated beforehand in the DFT code, with the same PAW files. A threshold shift is the vacuum step of a blank, which is the same stack with a layer of HfO₂, less this stack's.", "check_against_measurements": "This method missed its check: for six elements, differences between mean shifts were 0.32 V off, where 0.25 was allowed and predicting no change gives 0.44. That supports a large change's direction, and not its size. The other quantities are unchecked. No measured shift was compared for Mo. No measured shift was compared for Pa.", "limits": "There is no silicon channel, gate metal or fixed charge, and the layer was put at the interface by hand. The potentials have no explicit long-range electrostatics. PET-MAD's energies favour large dipoles more than r²SCAN's do, so it probably exaggerates differences between layers. The slab's free faces can set its gap. The melt's height is fixed by an assumed volume for each oxide, which the added thickness mostly repeats.", "note": "This is one small glass. Its step scatters from glass to glass by 0.6 to 1.2 V, depending on the layer, so only the mean of many is a prediction. A state's shares are as the DFT code divides it among the atoms, and another division would give other shares.", "zero_of_the_shifts": "The blank only adds HfO₂ to HfO₂, which should shift nothing, yet its vacuum step lies 0.26 ± 0.05 V from that of the stack with no layer, for an unknown cause. So the zero of these shifts is unsure by about that much, and those from the blank were mostly more negative than the measured ones. This layer's mean shift is negative from the blank and positive from the stack with no layer, so the calculation doesn't show which way it moves a threshold.", "threshold_shift_of_all_cells_V": {"mean": -0.238, "standard_error": 0.08, "cells": 124, "mean_from_the_stack_with_no_layer": 0.026}, "r2SCAN": {"vacuum_step_hafnia_less_silica_eV": -0.811, "slab_gap_eV": 1.937, "highest_filled_state_shares": {"O": 0.93, "Si": 0.0, "Hf": 0.05, "Mo": 0.0, "Pa": 0.02}, "lowest_empty_state_shares": {"O": 0.37, "Si": 0.01, "Hf": 0.03, "Mo": 0.58, "Pa": 0.0}, "threshold_shift_V": -0.14, "largest_force_left_eV_per_angstrom": 2.005, "dopants": {"Mo": {"effective_coordination_number": 4.12, "oxygen_bond_angstrom": 1.806, "share_of_its_oxygens_on_Si": 0.11, "share_of_its_oxygens_on_Hf": 0.56}, "Pa": {"effective_coordination_number": 6.02, "oxygen_bond_angstrom": 2.188, "share_of_its_oxygens_on_Si": 0.0, "share_of_its_oxygens_on_Hf": 0.69}}, "Si_O_Si_bridges": 46, "oxygens_on_one_Si": 4, "O_O_bonds": 0}, "structure_from_the_learned_potentials": {"cell_angstrom": [10.5, 10.5, 30.0], "elements": "O O O O Si O O Si O O O Si O O Si O O Si O O O O O O O O O O Si O Si O Si O O Si O Si O O O O Si O Si O O Si O O Si Si Si O O Si O O O O O Si Si O Si Si O Si Si Si O O O O O O O O O O Hf Hf Hf Hf Hf O Hf O O Hf Hf O O O O O O O O Hf O O O Hf Hf O Hf O O Hf Hf O Hf O O Hf O O O O O O Hf O O Hf Hf Hf O O Hf Hf Hf O Hf O O O O O O O O O O O O O Mo O O O Mo O O Mo O Pa O O O Pa Mo O O O Mo O O O O O O Mo O", "tags": "0100001010110000100011001011011001110111011010101010100011111110001101102121212122212111221212222211221212211112222121111221121121112222111112211111111111111111111111111111111", "positions_angstrom": [[1.927, 1.31, 7.416], [7.724, 9.612, 12.722], [3.949, 4.829, 5.645], [0.362, 1.265, 5.295], [1.901, 1.433, 5.783], [4.692, 8.739, 5.161], [6.49, 6.902, 11.699], [2.369, 4.428, 5.775], [0.311, 3.591, 11.922], [0.579, 6.617, 7.219], [9.919, 10.21, 11.517], [5.164, 6.852, 12.637], [9.398, 4.539, 6.996], [5.057, 4.369, 7.846], [8.849, 8.543, 5.841], [2.846, 0.21, 5.269], [1.508, 1.238, 11.695], [0.757, 1.27, 8.533], [10.086, 7.746, 5.12], [2.122, 8.178, 5.64], [9.557, 10.4, 14.546], [8.573, 5.518, 10.904], [7.41, 8.107, 5.208], [7.438, 3.297, 8.221], [5.422, 2.458, 9.858], [5.612, 6.641, 6.455], [4.422, 8.493, 9.716], [2.223, 9.304, 11.28], [5.364, 5.053, 6.415], [0.367, 6.228, 11.762], [3.327, 4.373, 12.587], [6.166, 9.104, 7.279], [8.04, 3.655, 6.744], [2.82, 3.514, 11.294], [0.145, 5.102, 9.33], [8.531, 8.07, 8.977], [9.86, 1.13, 7.728], [1.402, 2.728, 11.086], [6.311, 3.956, 14.991], [0.915, 2.535, 9.541], [2.357, 2.89, 5.222], [8.076, 9.335, 9.867], [7.109, 6.06, 10.484], [6.804, 4.389, 5.934], [0.539, 4.962, 12.755], [1.598, 4.3, 7.231], [4.605, 0.162, 11.256], [5.981, 8.136, 5.971], [7.234, 0.886, 10.958], [1.528, 5.65, 5.02], [5.722, 0.92, 10.293], [9.491, 1.085, 6.141], [6.026, 3.683, 8.983], [8.904, 10.156, 5.689], [3.611, 9.394, 7.467], [0.962, 7.053, 5.702], [4.406, 5.475, 12.193], [9.864, 7.546, 9.74], [7.335, 6.977, 9.151], [0.911, 10.435, 9.413], [6.204, 4.815, 10.107], [8.286, 10.146, 11.261], [3.863, 9.187, 11.128], [8.875, 8.168, 7.415], [4.966, 9.235, 8.358], [0.256, 5.11, 7.734], [4.287, 8.171, 12.301], [9.998, 6.1, 10.425], [3.306, 9.262, 5.867], [0.991, 10.348, 11.027], [5.544, 0.152, 8.904], [8.444, 2.309, 5.921], [2.589, 6.516, 24.918], [2.824, 3.392, 17.663], [2.585, 1.267, 24.921], [2.497, 0.218, 21.379], [6.086, 8.956, 24.976], [9.528, 0.05, 21.19], [4.334, 1.306, 22.966], [7.941, 6.134, 15.71], [9.587, 5.145, 23.446], [4.337, 2.559, 24.55], [0.838, 7.808, 24.548], [2.933, 4.459, 19.434], [7.836, 7.809, 24.548], [9.135, 7.956, 21.202], [5.864, 5.828, 15.872], [7.713, 10.415, 19.209], [7.836, 1.309, 22.965], [0.837, 2.558, 24.549], [0.698, 1.39, 20.88], [2.587, 8.956, 24.98], [4.744, 9.687, 16.817], [0.838, 4.03, 23.16], [0.833, 1.307, 22.964], [2.587, 3.708, 24.978], [9.585, 6.513, 24.918], [7.834, 6.558, 22.963], [6.273, 5.314, 21.318], [9.542, 3.954, 19.792], [6.085, 6.515, 24.918], [9.587, 3.704, 24.971], [7.857, 7.893, 19.089], [2.589, 10.395, 23.451], [6.231, 4.298, 19.482], [6.086, 1.266, 24.921], [6.086, 5.145, 23.447], [6.338, 7.748, 21.182], [9.597, 5.457, 21.321], [9.442, 9.277, 19.403], [1.793, 1.668, 18.134], [7.836, 9.282, 23.16], [6.087, 10.395, 23.45], [9.587, 8.953, 24.971], [6.087, 3.707, 24.975], [7.811, 1.207, 20.768], [4.334, 6.556, 22.961], [0.87, 4.866, 19.598], [4.782, 8.534, 19.394], [9.608, 2.647, 21.282], [2.606, 6.636, 19.195], [4.336, 4.029, 23.161], [4.336, 7.807, 24.548], [9.751, 9.294, 17.391], [10.479, 5.668, 16.883], [7.837, 2.559, 24.549], [4.081, 1.319, 20.718], [6.312, 8.909, 18.088], [4.337, 9.28, 23.161], [2.684, 8.011, 21.207], [1.022, 6.502, 20.82], [4.387, 6.892, 20.83], [9.588, 10.394, 23.448], [0.84, 9.281, 23.162], [2.587, 5.144, 23.448], [7.836, 4.031, 23.159], [5.954, 0.567, 21.22], [4.693, 3.107, 20.015], [2.084, 8.662, 17.122], [2.291, 2.58, 20.314], [0.116, 2.409, 18.945], [9.587, 1.262, 24.921], [0.836, 6.556, 22.964], [1.199, 0.899, 16.461], [0.48, 7.944, 19.556], [7.515, 1.584, 14.675], [3.846, 1.765, 15.865], [5.504, 6.818, 14.195], [9.671, 6.047, 15.45], [6.265, 4.313, 17.443], [8.012, 5.438, 19.447], [9.996, 4.94, 13.992], [7.778, 10.37, 14.476], [0.829, 0.027, 19.285], [1.518, 3.608, 15.374], [7.825, 6.833, 20.8], [5.952, 7.26, 17.199], [2.54, 8.848, 19.157], [4.683, 5.574, 19.303], [3.841, 5.164, 15.935], [2.056, 5.142, 13.251], [0.617, 9.493, 15.896], [3.171, 3.553, 15.6], [7.65, 2.839, 19.656], [2.78, 5.352, 21.347], [5.497, 10.414, 14.214], [7.087, 2.937, 16.313], [10.284, 7.618, 14.888], [7.346, 9.481, 15.914], [8.735, 3.252, 16.706], [3.78, 3.383, 13.807], [6.406, 1.549, 17.086], [2.76, 9.816, 14.692], [4.216, 0.029, 15.369], [3.407, 0.581, 18.902]]}, "structure_after_r2SCAN": {"cell_angstrom": [10.5, 10.5, 30.0], "elements": "O O O O Si O O Si O O O Si O O Si O O Si O O O O O O O O O O Si O Si O Si O O Si O Si O O O O Si O Si O O Si O O Si Si Si O O Si O O O O O Si Si O Si Si O Si Si Si O O O O O O O O O O Hf Hf Hf Hf Hf O Hf O O Hf Hf O O O O O O O O Hf O O O Hf Hf O Hf O O Hf Hf O Hf O O Hf O O O O O O Hf O O Hf Hf Hf O O Hf Hf Hf O Hf O O O O O O O O O O O O O Mo O O O Mo O O Mo O Pa O O O Pa Mo O O O Mo O O O O O O Mo O", "tags": "0100001010110000100011001011011001110111011010101010100011111110001101102121212122212111221212222211221212211112222121111221121121112222111112211111111111111111111111111111111", "positions_angstrom": [[1.927, 1.31, 7.416], [7.821, 9.523, 12.666], [3.949, 4.829, 5.645], [0.362, 1.265, 5.295], [1.901, 1.433, 5.783], [4.692, 8.739, 5.161], [6.544, 6.906, 11.65], [2.369, 4.428, 5.775], [0.383, 3.561, 11.901], [0.579, 6.617, 7.219], [9.948, 10.246, 11.444], [5.266, 6.86, 12.64], [9.398, 4.539, 6.996], [5.057, 4.369, 7.846], [8.849, 8.543, 5.841], [2.846, 0.21, 5.269], [1.581, 1.208, 11.676], [0.757, 1.27, 8.533], [10.086, 7.746, 5.12], [2.122, 8.178, 5.64], [9.86, 9.776, 14.469], [8.548, 5.425, 10.818], [7.41, 8.107, 5.208], [7.438, 3.297, 8.221], [5.44, 2.44, 9.856], [5.612, 6.641, 6.455], [4.444, 8.478, 9.718], [2.252, 9.271, 11.285], [5.364, 5.053, 6.415], [0.275, 6.176, 11.808], [3.379, 4.373, 12.616], [6.166, 9.104, 7.279], [8.04, 3.655, 6.744], [2.907, 3.475, 11.335], [0.178, 5.089, 9.332], [8.529, 8.044, 8.968], [9.86, 1.13, 7.728], [1.48, 2.707, 11.082], [6.628, 3.949, 14.718], [0.962, 2.52, 9.547], [2.357, 2.89, 5.222], [8.087, 9.334, 9.821], [7.104, 6.026, 10.436], [6.804, 4.389, 5.934], [0.559, 4.913, 12.782], [1.598, 4.3, 7.231], [4.627, 0.142, 11.262], [5.981, 8.136, 5.971], [7.252, 0.86, 10.954], [1.528, 5.65, 5.02], [5.738, 0.906, 10.298], [9.491, 1.085, 6.141], [6.019, 3.671, 8.978], [8.904, 10.156, 5.689], [3.611, 9.394, 7.467], [0.962, 7.053, 5.702], [4.484, 5.473, 12.284], [9.833, 7.5, 9.762], [7.323, 6.961, 9.116], [0.963, 10.421, 9.386], [6.147, 4.814, 10.095], [8.316, 10.129, 11.216], [3.898, 9.163, 11.137], [8.875, 8.168, 7.415], [4.966, 9.235, 8.358], [0.256, 5.11, 7.734], [4.348, 8.156, 12.314], [9.979, 6.043, 10.432], [3.306, 9.262, 5.867], [1.037, 10.334, 10.998], [5.541, 0.151, 8.903], [8.444, 2.309, 5.921], [3.077, 6.452, 24.802], [3.178, 3.381, 17.634], [3.073, 1.203, 24.805], [2.995, 0.115, 21.225], [6.574, 8.892, 24.861], [10.004, 0.015, 21.071], [4.822, 1.242, 22.851], [8.39, 6.052, 15.669], [10.075, 5.081, 23.331], [4.825, 2.496, 24.435], [1.326, 7.744, 24.432], [3.413, 4.409, 19.421], [8.324, 7.745, 24.432], [9.622, 7.882, 21.09], [6.288, 5.899, 15.804], [8.228, 10.474, 19.038], [8.324, 1.245, 22.85], [1.325, 2.494, 24.433], [1.181, 1.422, 20.751], [3.075, 8.893, 24.864], [5.123, 9.76, 16.81], [1.326, 3.966, 23.044], [1.321, 1.244, 22.849], [3.075, 3.644, 24.862], [10.074, 6.449, 24.803], [8.322, 6.495, 22.848], [6.763, 5.208, 21.207], [10.05, 4.019, 19.543], [6.573, 6.452, 24.802], [10.075, 3.64, 24.856], [8.238, 7.931, 19.042], [3.077, 10.331, 23.336], [6.702, 4.272, 19.34], [6.574, 1.203, 24.805], [6.575, 5.081, 23.332], [6.781, 7.662, 21.128], [10.024, 5.409, 21.184], [9.865, 9.211, 19.336], [2.194, 1.52, 17.871], [8.324, 9.218, 23.045], [6.575, 10.332, 23.335], [10.075, 8.889, 24.856], [6.575, 3.643, 24.859], [8.33, 1.242, 20.623], [4.823, 6.493, 22.846], [1.408, 4.853, 19.61], [5.237, 8.552, 19.354], [10.075, 2.608, 21.053], [3.114, 6.657, 19.201], [4.824, 3.966, 23.045], [4.824, 7.743, 24.433], [10.191, 9.088, 17.314], [10.193, 4.982, 17.57], [8.325, 2.496, 24.433], [4.561, 1.317, 20.624], [6.761, 8.949, 18.032], [4.825, 9.216, 23.046], [3.162, 7.966, 21.204], [1.522, 6.518, 20.746], [4.84, 6.844, 20.735], [10.076, 10.331, 23.333], [1.329, 9.217, 23.046], [3.075, 5.081, 23.332], [8.324, 3.968, 23.044], [6.459, 0.599, 21.068], [5.194, 3.058, 19.836], [2.534, 8.695, 17.182], [2.81, 2.588, 20.394], [0.697, 2.46, 18.772], [10.075, 1.199, 24.805], [1.324, 6.492, 22.848], [1.305, 0.678, 16.34], [1.01, 8.017, 19.538], [8.143, 1.446, 14.485], [3.791, 1.772, 15.907], [5.745, 6.869, 14.167], [10.032, 5.434, 15.828], [6.75, 4.306, 17.235], [8.41, 5.501, 19.342], [10.12, 4.76, 14.059], [8.118, 10.211, 14.414], [1.296, 0.061, 19.156], [1.707, 4.036, 15.574], [8.276, 6.769, 20.747], [6.37, 7.31, 17.086], [3.018, 8.941, 19.228], [5.158, 5.535, 19.177], [4.271, 5.189, 15.955], [2.093, 5.164, 13.196], [1.056, 9.167, 15.842], [3.353, 3.698, 15.696], [8.153, 2.852, 19.435], [3.305, 5.309, 21.279], [5.815, 10.623, 14.221], [7.416, 2.99, 15.988], [11.015, 6.864, 15.567], [7.61, 9.499, 15.93], [9.132, 3.286, 16.185], [3.83, 3.428, 13.888], [6.642, 1.581, 16.634], [3.167, 9.749, 14.749], [4.547, 0.118, 15.4], [3.862, 0.603, 18.795]]}, "run_times": ["melt and quench of 2 cells with the learned potential PET-MAD, 64 runs (175 atoms): 2,319 to 5,600 s each on 4 vCPUs (AMD EPYC, Intel Xeon).", "r²SCAN relaxation, 127 runs (175 atoms): 278 to 2,631 s each on 16 vCPUs (AMD EPYC, Intel Xeon).", "HSE06 single point, 4 runs (175 atoms): 526 to 1,227 s each on 16 vCPUs (AMD EPYC, Intel Xeon)."]}